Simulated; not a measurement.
{"formula": "ScPd8Sb2", "space_group": "C2/m", "property": "electric field gradients and quadrupole couplings", "method": {"name": "r²SCAN", "program": "our DFT code", "known_error": "In our tests on 74 crystals, 83 quadrupole couplings of various elements lay typically 10% from the measured ones, and within 25% four times in five, though small ones can be far off."}, "notes": ["The gradients are for atoms at rest. Vzz is the tensor's principal value of largest size. A coupling is the size of eQVzz/h, for the isotope's tabulated quadrupole moment Q (Stone, IAEA, INDC(NDS)-0833, 2021). A site's number counts its element's sites in the structure's order.", "Spin–orbit coupling is left out, which can move the gradients at and beside Sb. In our tests it moved some heavy elements' by next to nothing, and Bi's in Bi₂Se₃ by over half."], "caution": "Some of these results are doubtful; see the notes after them.", "values": {"sites": {"Sc": {"Vzz_1e21_V_per_m2": -1.38, "asymmetry": 0.63, "isotope": "45Sc", "quadrupole_coupling_size_MHz": 7.36, "highest_NQR_line_MHz": 1.51}, "Pd1": {"Vzz_1e21_V_per_m2": 4.3, "asymmetry": 0.55, "isotope": "105Pd", "quadrupole_coupling_size_MHz": 68.6, "highest_NQR_line_MHz": 19.6}, "Pd2": {"Vzz_1e21_V_per_m2": 3.78, "asymmetry": 0.31, "isotope": "105Pd", "quadrupole_coupling_size_MHz": 60.3, "highest_NQR_line_MHz": 17.8}, "Pd3": {"Vzz_1e21_V_per_m2": -5.96, "asymmetry": 0.89, "isotope": "105Pd", "quadrupole_coupling_size_MHz": 95.2, "highest_NQR_line_MHz": 25.6}, "Pd4": {"Vzz_1e21_V_per_m2": 3.62, "asymmetry": 0.74, "isotope": "105Pd", "quadrupole_coupling_size_MHz": 57.8, "highest_NQR_line_MHz": 16.0}, "Sb": {"Vzz_1e21_V_per_m2": -8.65, "asymmetry": 0.48, "Vzz_axis": "towards a neighbouring Pd", "isotope": "121Sb", "quadrupole_coupling_size_MHz": 114, "highest_NQR_line_MHz": 32.7}}}, "structure": {"cell": {"a": 14.812, "b": 4.081, "c": 6.542, "beta": 112.03}, "sites": [["Sc", "2a", 0, 0, 0], ["Pd", "4i", 0.0891, 0, 0.4554], ["Pd", "4i", 0.1746, 0, 0.929], ["Pd", "4i", 0.3504, 0, 0.7814], ["Pd", "4i", 0.4646, 0, 0.2542], ["Sb", "4i", 0.3026, 0, 0.3338]], "relaxed_in": "r²SCAN", "starting_structure": "a calculated one from the Alexandria database"}, "ground_state": {"method": "r²SCAN", "program": "our DFT code", "energy_above_hull_meV_per_atom": 51, "magnetic_order": "none"}, "notes_on_the_results": {"notes": ["By Löwdin's projections, Sb's p orbital along the axis of Vzz holds 1.16 electrons, and the two across it 1.07 each on average. These counts move charge from anions to cations, so they compare only between sites with like neighbours, and to about 0.03 electron. In our tests an imbalance of under 0.2 electron followed the gradient poorly.", "The gradient at Pd1, Pd2, Pd3 and Pd4 is what is left of large parts that cancel. In our repeats of gradients over 0.3 × 10²¹ V/m² that passed our other checks, our DFT code's and VASP's sizes differed by over a quarter at 3 of 36 sites of Pd and 12 of 55 of Pt.", "At Sc, Pd1, Pd2, Pd3 and Pd4, a coarser mesh of k-points may change the gradient by up to a quarter, or by 0.04 × 10²¹ V/m² where it is small.", "Where the asymmetry is near 1, Vzz's sign and axis say little."]}, "run_times": {"this_property": ["Our DFT code, r²SCAN single point with electric field gradients, 2 runs (11 atoms): 21 s (512 k-points) and 36 s (1,080 k-points) on 16 vCPUs (Intel Xeon).", "Our DFT code, r²SCAN single point (11 atoms, 512 k-points): 32 s on 16 vCPUs (Intel Xeon).", "Together these used 24 vCPU-minutes."]}}